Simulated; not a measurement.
{"material": "Sn₄As₃ on AlGaN₂(000-1)", "family": "contacts to nitride semiconductors", "design": {"semiconductor": "AlGaN2", "face": "(000-1)", "contact": "Sn4As3"}, "name": "Sn₄As₃ on AlGaN₂(000-1)", "semiconductor": "AlGaN2", "semiconductor_face": "(000-1)", "contact": "Sn4As3", "contact_structure": "relaxed from COD 1010003", "contact_space_group": "R-3m", "spin": "none, so any magnetic order is left out", "terminating_element": null, "segregated_element": null, "method": "Periodic cells of alternating semiconductor and contact, each with two interfaces and its own orientation of the contact, which takes the strain. The learned potential PET-MAD chose each cell's endings and arrangement. Our DFT code then relaxed all but the semiconductor's middle in r²SCAN (PAW, 480 eV). A barrier joins r²SCAN's Fermi level to the bulk's HSE06 band edges through the electrostatic potential in that middle, with spin–orbit coupling in the valence edge. It is the named face's, and the interface energy is the mean of that face's and the opposite one's. The interface energy is against the bulk semiconductor and the strained contact, whose strain energy is the learned potential's, at the chemical potentials given, which are in the middle of any range that is left free, and against the pure element for any added atoms. That with no reservoir has each cell at the potentials that favour it least, of those that the two crystals allow with the difference between the two mixed elements held as given. A relaxation has settled once its forces are under 0.12 eV/Å and the next step promises under 0.03 eV, or once they are under 0.35 eV/Å and two steps have gained under 0.03 eV.", "check_against_measurements": {"summary": "This method failed its comparison with measurements on such contacts. Against published electron barriers of 13 contacts on GaN and AlN, it was 1.16 eV off (root mean square), though studies of n-type and p-type layers differ by more than that among themselves. Within one study, the difference between two contacts was 1.00 eV off, which is worse than the 0.42 eV of predicting none. AlGaN₂, BN, most compounds and interface energies are unchecked. That comparison came before the search was made to favour stoichiometric faces, and a rerun of most of its cases was still worse than predicting none. The calculated gaps of GaN and AlN are 3.15 and 5.61 eV, against a measured 3.43 (Liu et al., MRS Proceedings) and 6.02 (Physical Review B 82, 075208, 2010). So these values are this method's, and aren't known to be a real contact's.", "properties": {}}, "notes": ["across this face the ordered alloy is a stack of pure planes, and each face is tried with only three of its four endings, so which parent compound's layer the contact meets, and a surplus of up to a plane, needn't be a preference", "on this polar face the barrier is rough, as the potential's slope in the semiconductor's middle is followed in a straight line to the face", "arsenic's chemical potential is against its layers as r²SCAN relaxed them, which lie much further apart than in grey arsenic", "every interface is clean and at 0 K; the search lets the outer 3 to 4 Å of each crystal mix, which for a reactive metal can take up most or all of the contact, as that may be only 11 Å thick", "the search is short and can miss the lowest arrangement, and the barriers have no image lowering or band bending", "the k-mesh is shifted to leave out the zone's centre, so states at a band's very edge aren't sampled; a negative barrier means that the Fermi level lies in the band, and its size is rough", "VASP supplied the band edges' small steps from the k-mesh to the true extrema, and the spin–orbit shift", "the two mixed elements' chemical potentials differ as the energies of formation of AlN and GaN do, or as nearly as the contact allows", "in choosing the cells, any more or less N than a stoichiometric face has was priced at whichever end of the semiconductor's range of chemical potentials favours it least", "AlGaN₂ is an ordered crystal, which stands for the alloy with equal parts", "the search could add or remove outer atoms, so the element that meets the contact needn't be the one that usually ends this face"], "electron_barrier_eV": 1.64, "hole_barrier_eV": 2.54, "hse06_band_gap_eV": 4.18, "interface_energy_J_per_m2": 1.53, "interface_energy_with_no_reservoir_J_per_m2": 1.54, "values_are": "means over the cells", "cells_without_a_result": 0, "barrier_standard_error_eV": 0.19, "barrier_standard_error_is": "from the 0.27 eV by which such a contact's cells usually scatter", "chemical_potentials_against_the_elements_eV": {"Al": -2.6, "Ga": -0.65, "N": -0.65, "Sn": -0.11, "As": -0.14}, "cells": [{"contact_face": "(0001)", "contact_strains_percent": [1.2, 1.2], "area_angstrom2": 60.0, "formula": "Al35As18Ga28N63Sn25", "electron_barrier_eV": 1.58, "hole_barrier_eV": 2.6, "interface_energy_J_per_m2": 1.51, "rough_electron_barrier_at_the_opposite_face_eV": 0.77, "k_mesh": [4, 4, 1], "largest_force_eV_per_angstrom": 0.016, "relaxation_settled": true, "thickest_mixed_layer_angstrom": 0.0, "contact_atoms": 43, "contact_atoms_over_3.6_angstrom_from_the_semiconductors": 32, "structure_from_the_learned_potential": {"lattice_angstrom": [[6.291, 5.448, 0.0], [-7.864, 2.724, 0.0], [4.714, 0.392, 42.056]], "species": ["Sn", "Sn", "Sn", "Sn", "As", "As", "As", "As", "Al", "Al", "Al", "Al", "N", "N", "N", "N", "N", "N", "N", "Al", "Al", "Al", "Ga", "Ga", "Ga", "Ga", "Ga", "Ga", "Ga", "N", "N", "N", "N", "N", "N", "N", "Al", "Al", "Al", "Al", "Al", "Al", "Al", "N", "N", "N", "N", "N", "N", "N", "Ga", "Ga", "Ga", "Ga", "Ga", "Ga", "Ga", "N", "N", "N", "N", "N", "N", "N", "Al", "Al", "Al", "Al", "Al", "Al", "Al", "N", "N", "N", "N", "N", "N", "N", "Ga", "Ga", "Ga", "Ga", "Ga", "Ga", "Ga", "N", "N", "N", "N", "N", "N", "N", "Al", "Al", "Al", "Al", "Al", "Al", "Al", "N", "N", "N", "N", "N", "N", "N", "Ga", "Ga", "Ga", "Ga", "Ga", "Ga", "Ga", "N", "N", "N", "N", "N", "N", "N", "Al", "Al", "Al", "Al", "Al", "Al", "Al", "N", "N", "N", "N", "N", "N", "N", "As", "As", "Sn", "Sn", "Sn", "Sn", "Sn", "Sn", "Sn", "Sn", "Sn", "As", "As", "As", "As", "Sn", "Sn", "Sn", "Sn", "As", "As", "As", "As", "Sn", "Sn", "Sn", "Sn", "As", "As", "As", "As", "Sn", "Sn", "Sn", "Sn"], "cartesian_positions_angstrom": [[-3.089, 6.366, -14.14], [-6.285, 3.626, -14.186], [0.771, 4.934, -14.142], [-2.392, 2.31, -14.141], [3.146, 5.446, -12.967], [-4.006, 4.036, -12.681], [-0.781, 6.898, -12.684], [0.079, 2.674, -12.684], [3.147, 5.447, -10.51], [-3.19, 5.364, -10.429], [-1.537, 8.098, -10.489], [1.496, 2.73, -10.486], [3.112, 3.608, -9.987], [-1.534, 0.886, -9.986], [-6.289, 3.63, -9.947], [-1.656, 6.318, -9.845], [1.572, 6.396, -9.985], [-3.069, 3.576, -9.846], [0.012, 3.721, -9.844], [-4.67, 2.787, -10.487], [-1.474, 2.724, -10.429], [-0.047, 5.528, -10.428], [3.136, 3.623, -7.94], [-6.29, 3.63, -7.927], [-1.56, 0.901, -7.94], [-1.597, 6.345, -7.874], [-3.122, 3.613, -7.874], [0.006, 3.657, -7.873], [1.573, 6.368, -7.94], [-4.719, 2.723, -7.292], [0.006, 5.473, -7.273], [-1.551, 2.705, -7.272], [3.146, 5.447, -7.324], [-3.17, 5.438, -7.273], [0.002, 0.001, -7.292], [1.575, 2.72, -7.292], [-4.718, 2.721, -5.373], [-3.152, 5.447, -5.362], [-1.566, 2.716, -5.361], [0.006, 5.455, -5.361], [0.001, 0.002, -5.372], [1.577, 2.722, -5.372], [3.147, 5.447, -5.386], [-6.29, 3.63, -4.824], [3.142, 3.636, -4.824], [-3.144, 3.628, -4.825], [-1.575, 6.356, -4.825], [-1.574, 0.902, -4.824], [0.004, 3.633, -4.824], [1.58, 6.356, -4.824], [-6.291, 3.632, -2.846], [3.145, 3.632, -2.846], [-3.145, 3.632, -2.846], [-1.573, 6.356, -2.846], [-1.573, 0.908, -2.846], [0.0, 3.632, -2.846], [1.573, 6.356, -2.846], [-4.718, 2.724, -2.178], [-3.145, 5.448, -2.178], [-1.573, 2.724, -2.178], [0.0, 5.448, -2.178], [0.0, 0.0, -2.178], [1.573, 2.724, -2.178], [3.145, 5.448, -2.178], [-4.718, 2.724, -0.286], [-3.145, 5.448, -0.286], [-1.573, 2.724, -0.286], [0.0, 5.448, -0.286], [0.0, 0.0, -0.286], [1.573, 2.724, -0.286], [3.145, 5.448, -0.286], [-6.291, 3.632, 0.286], [3.145, 3.632, 0.286], [-3.145, 3.632, 0.286], [-1.573, 6.356, 0.286], [-1.573, 0.908, 0.286], [0.0, 3.632, 0.286], [1.573, 6.356, 0.286], [-6.291, 3.632, 2.252], [3.145, 3.632, 2.252], [-3.145, 3.632, 2.252], [-1.573, 6.356, 2.252], [-1.573, 0.908, 2.252], [0.0, 3.632, 2.252], [1.573, 6.356, 2.252], [-4.718, 2.724, 2.919], [-3.145, 5.448, 2.919], [-1.573, 2.724, 2.919], [0.0, 5.448, 2.919], [0.0, 0.0, 2.919], [1.573, 2.724, 2.919], [3.145, 5.448, 2.919], [-4.716, 2.726, 4.806], [-3.143, 5.448, 4.807], [-1.572, 2.724, 4.806], [0.0, 5.448, 4.806], [0.0, 0.001, 4.806], [1.572, 2.724, 4.805], [3.147, 5.449, 4.805], [-6.291, 3.632, 5.393], [3.145, 3.632, 5.389], [-3.144, 3.63, 5.394], [-1.572, 6.357, 5.392], [-1.574, 0.908, 5.396], [-0.001, 3.631, 5.394], [1.573, 6.356, 5.389], [3.143, 3.631, 7.335], [1.57, 6.357, 7.336], [-6.294, 3.631, 7.344], [-0.002, 3.63, 7.346], [-1.572, 0.914, 7.35], [-1.573, 6.364, 7.344], [-3.139, 3.628, 7.347], [-3.148, 5.45, 8.01], [0.001, 5.449, 8.017], [-4.718, 2.723, 8.019], [1.574, 2.725, 8.024], [-0.005, 0.006, 8.031], [3.14, 5.447, 8.026], [-1.568, 2.724, 8.045], [-3.118, 5.435, 9.884], [-0.023, 5.443, 9.894], [-4.714, 2.757, 9.896], [3.156, 5.457, 9.897], [1.555, 2.709, 9.902], [6.28, 5.45, 9.922], [-1.565, 2.722, 9.941], [-1.575, 6.357, 10.467], [-3.142, 3.638, 10.479], [3.152, 3.618, 10.47], [1.562, 6.367, 10.474], [-6.294, 3.629, 10.491], [0.019, 3.642, 10.509], [-1.593, 0.902, 10.522], [3.212, 3.57, 12.407], [1.498, 6.427, 12.408], [-1.574, 6.375, 12.704], [-6.229, 3.563, 12.7], [-3.133, 3.725, 12.717], [0.248, 3.781, 12.722], [-1.81, 0.791, 12.754], [3.176, 4.929, 15.721], [-0.774, 6.303, 15.823], [0.005, 2.206, 15.746], [-3.934, 3.599, 15.817], [2.354, 2.696, 17.17], [-1.575, 4.03, 17.16], [5.489, 5.359, 17.17], [1.627, 6.737, 17.152], [-6.274, 3.168, 19.117], [-2.358, 1.79, 19.121], [-3.12, 5.898, 19.091], [0.814, 4.504, 19.123], [-0.772, 6.312, 20.705], [3.156, 4.951, 20.713], [-3.92, 3.597, 20.708], [0.005, 2.227, 20.706], [2.369, 2.696, 22.313], [-1.556, 4.071, 22.317], [5.533, 5.415, 22.312], [1.595, 6.802, 22.301], [-6.289, 3.124, 24.245], [-2.33, 1.774, 24.236], [-3.146, 5.816, 24.24], [0.762, 4.503, 24.241], [-0.814, 6.315, 25.626], [3.151, 4.947, 25.594], [-3.914, 3.548, 25.626], [0.025, 2.247, 25.622]]}, "structure_relaxed_in_r2scan": {"lattice_angstrom": [[6.291, 5.448, 0.0], [-7.864, 2.724, 0.0], [4.779, 0.416, 42.16]], "species": ["Sn", "Sn", "Sn", "Sn", "As", "As", "As", "As", "Al", "Al", "Al", "Al", "N", "N", "N", "N", "N", "N", "N", "Al", "Al", "Al", "Ga", "Ga", "Ga", "Ga", "Ga", "Ga", "Ga", "N", "N", "N", "N", "N", "N", "N", "Al", "Al", "Al", "Al", "Al", "Al", "Al", "N", "N", "N", "N", "N", "N", "N", "Ga", "Ga", "Ga", "Ga", "Ga", "Ga", "Ga", "N", "N", "N", "N", "N", "N", "N", "Al", "Al", "Al", "Al", "Al", "Al", "Al", "N", "N", "N", "N", "N", "N", "N", "Ga", "Ga", "Ga", "Ga", "Ga", "Ga", "Ga", "N", "N", "N", "N", "N", "N", "N", "Al", "Al", "Al", "Al", "Al", "Al", "Al", "N", "N", "N", "N", "N", "N", "N", "Ga", "Ga", "Ga", "Ga", "Ga", "Ga", "Ga", "N", "N", "N", "N", "N", "N", "N", "Al", "Al", "Al", "Al", "Al", "Al", "Al", "N", "N", "N", "N", "N", "N", "N", "As", "As", "Sn", "Sn", "Sn", "Sn", "Sn", "Sn", "Sn", "Sn", "Sn", "As", "As", "As", "As", "Sn", "Sn", "Sn", "Sn", "As", "As", "As", "As", "Sn", "Sn", "Sn", "Sn", "As", "As", "As", "As", "Sn", "Sn", "Sn", "Sn"], "cartesian_positions_angstrom": [[-3.044, 6.441, -14.166], [-6.283, 3.629, -14.218], [0.8, 4.87, -14.154], [-2.464, 2.301, -14.171], [3.144, 5.449, -12.926], [-4.019, 4.068, -12.664], [-0.738, 6.892, -12.665], [0.056, 2.636, -12.656], [3.146, 5.449, -10.501], [-3.2, 5.363, -10.467], [-1.531, 8.107, -10.529], [1.491, 2.724, -10.518], [3.105, 3.607, -9.961], [-1.532, 0.887, -9.96], [-6.287, 3.632, -9.922], [-1.664, 6.32, -9.85], [1.57, 6.401, -9.962], [-3.064, 3.575, -9.847], [0.012, 3.73, -9.844], [-4.673, 2.792, -10.523], [-1.468, 2.721, -10.467], [-0.049, 5.537, -10.471], [3.131, 3.62, -7.962], [-6.29, 3.631, -7.948], [-1.555, 0.902, -7.962], [-1.602, 6.345, -7.905], [-3.119, 3.614, -7.902], [0.004, 3.663, -7.901], [1.569, 6.373, -7.963], [-4.717, 2.726, -7.28], [0.003, 5.477, -7.262], [-1.55, 2.706, -7.261], [3.145, 5.448, -7.314], [-3.172, 5.438, -7.262], [0.002, -0.002, -7.279], [1.571, 2.722, -7.278], [-4.719, 2.723, -5.382], [-3.154, 5.447, -5.371], [-1.567, 2.717, -5.37], [0.003, 5.457, -5.371], [-0.0, 0.001, -5.382], [1.574, 2.723, -5.381], [3.145, 5.448, -5.397], [-6.29, 3.632, -4.811], [3.142, 3.637, -4.811], [-3.144, 3.629, -4.81], [-1.576, 6.357, -4.81], [-1.574, 0.902, -4.811], [0.002, 3.635, -4.81], [1.579, 6.357, -4.811], [-6.291, 3.632, -2.846], [3.145, 3.632, -2.846], [-3.145, 3.632, -2.846], [-1.573, 6.356, -2.846], [-1.573, 0.908, -2.846], [0.0, 3.632, -2.846], [1.573, 6.356, -2.846], [-4.718, 2.724, -2.178], [-3.145, 5.448, -2.178], [-1.573, 2.724, -2.178], [0.0, 5.448, -2.178], [0.0, 0.0, -2.178], [1.573, 2.724, -2.178], [3.145, 5.448, -2.178], [-4.718, 2.724, -0.286], [-3.145, 5.448, -0.286], [-1.573, 2.724, -0.286], [0.0, 5.448, -0.286], [0.0, 0.0, -0.286], [1.573, 2.724, -0.286], [3.145, 5.448, -0.286], [-6.291, 3.632, 0.286], [3.145, 3.632, 0.286], [-3.145, 3.632, 0.286], [-1.573, 6.356, 0.286], [-1.573, 0.908, 0.286], [0.0, 3.632, 0.286], [1.573, 6.356, 0.286], [-6.291, 3.632, 2.252], [3.145, 3.632, 2.252], [-3.145, 3.632, 2.252], [-1.573, 6.356, 2.252], [-1.573, 0.908, 2.252], [0.0, 3.632, 2.252], [1.573, 6.356, 2.252], [-4.718, 2.724, 2.919], [-3.145, 5.448, 2.919], [-1.573, 2.724, 2.919], [0.0, 5.448, 2.919], [0.0, 0.0, 2.919], [1.573, 2.724, 2.919], [3.145, 5.448, 2.919], [-4.72, 2.725, 4.815], [-3.147, 5.448, 4.815], [-1.576, 2.724, 4.815], [-0.004, 5.447, 4.814], [-0.004, 0.0, 4.815], [1.568, 2.724, 4.814], [3.144, 5.448, 4.812], [-6.295, 3.632, 5.382], [3.142, 3.633, 5.379], [-3.147, 3.632, 5.385], [-1.575, 6.357, 5.384], [-1.577, 0.908, 5.386], [-0.004, 3.632, 5.384], [1.57, 6.355, 5.378], [3.139, 3.631, 7.339], [1.565, 6.354, 7.337], [-6.302, 3.627, 7.346], [-0.009, 3.63, 7.351], [-1.579, 0.912, 7.354], [-1.579, 6.362, 7.351], [-3.146, 3.631, 7.354], [-3.155, 5.454, 7.998], [-0.004, 5.449, 8.003], [-4.725, 2.718, 7.992], [1.57, 2.722, 7.996], [-0.012, 0.003, 8.012], [3.134, 5.446, 8.008], [-1.576, 2.723, 8.02], [-3.128, 5.436, 9.895], [-0.03, 5.437, 9.897], [-4.72, 2.758, 9.883], [3.154, 5.457, 9.895], [1.542, 2.704, 9.887], [6.274, 5.444, 9.92], [-1.584, 2.726, 9.935], [-1.579, 6.353, 10.461], [-3.158, 3.642, 10.442], [3.129, 3.624, 10.454], [1.564, 6.366, 10.459], [-6.298, 3.623, 10.45], [0.007, 3.634, 10.468], [-1.594, 0.903, 10.493], [3.079, 3.63, 12.419], [1.578, 6.411, 12.411], [-1.534, 6.334, 12.75], [-6.212, 3.54, 12.686], [-3.282, 3.751, 12.741], [0.172, 3.634, 12.72], [-1.758, 0.864, 12.761], [3.132, 4.932, 15.85], [-0.767, 6.314, 15.951], [0.014, 2.207, 15.927], [-3.946, 3.589, 15.949], [2.358, 2.694, 17.3], [-1.574, 4.04, 17.274], [5.465, 5.371, 17.269], [1.6, 6.744, 17.282], [-6.165, 3.17, 19.275], [-2.249, 1.782, 19.274], [-3.022, 5.888, 19.247], [0.912, 4.51, 19.266], [-0.718, 6.321, 20.824], [3.221, 4.954, 20.838], [-3.845, 3.594, 20.849], [0.068, 2.243, 20.831], [2.51, 2.7, 22.404], [-1.43, 4.078, 22.407], [5.658, 5.425, 22.4], [1.728, 6.794, 22.406], [-6.284, 3.127, 24.372], [-2.334, 1.771, 24.383], [-3.123, 5.848, 24.392], [0.788, 4.493, 24.393], [-0.75, 6.32, 25.725], [3.186, 4.956, 25.711], [-3.891, 3.577, 25.713], [0.053, 2.23, 25.725]]}}, {"contact_face": "(0001)", "contact_strains_percent": [1.2, 1.2], "area_angstrom2": 60.0, "formula": "Al35As18Ga28N63Sn25", "electron_barrier_eV": 1.7, "hole_barrier_eV": 2.48, "interface_energy_J_per_m2": 1.55, "rough_electron_barrier_at_the_opposite_face_eV": 0.42, "k_mesh": [4, 4, 1], "largest_force_eV_per_angstrom": 0.049, "relaxation_settled": true, "thickest_mixed_layer_angstrom": 0.0, "contact_atoms": 43, "contact_atoms_over_3.6_angstrom_from_the_semiconductors": 32, "structure_from_the_learned_potential": {"lattice_angstrom": [[6.291, 5.448, 0.0], [-7.864, 2.724, 0.0], [4.736, 1.157, 42.171]], "species": ["Sn", "Sn", "Sn", "Sn", "As", "As", "As", "As", "Al", "Al", "Al", "Al", "Al", "N", "N", "N", "N", "N", "N", "N", "Al", "Al", "Ga", "Ga", "Ga", "Ga", "Ga", "Ga", "Ga", "N", "N", "N", "N", "N", "N", "N", "Al", "Al", "Al", "Al", "Al", "Al", "Al", "N", "N", "N", "N", "N", "N", "N", "Ga", "Ga", "Ga", "Ga", "Ga", "Ga", "Ga", "N", "N", "N", "N", "N", "N", "N", "Al", "Al", "Al", "Al", "Al", "Al", "Al", "N", "N", "N", "N", "N", "N", "N", "Ga", "Ga", "Ga", "Ga", "Ga", "Ga", "Ga", "N", "N", "N", "N", "N", "N", "N", "Al", "Al", "Al", "Al", "Al", "Al", "Al", "N", "N", "N", "N", "N", "N", "N", "Ga", "Ga", "Ga", "Ga", "Ga", "Ga", "Ga", "N", "N", "N", "N", "N", "N", "N", "Al", "Al", "Al", "Al", "Al", "Al", "Al", "N", "N", "N", "N", "N", "N", "N", "As", "As", "Sn", "Sn", "Sn", "Sn", "Sn", "Sn", "Sn", "Sn", "Sn", "As", "As", "As", "As", "Sn", "Sn", "Sn", "Sn", "As", "As", "As", "As", "Sn", "Sn", "Sn", "Sn", "As", "As", "As", "As", "Sn", "Sn", "Sn", "Sn"], "cartesian_positions_angstrom": [[-1.577, 0.918, -14.359], [-5.395, 2.254, -14.127], [-2.404, 5.11, -14.133], [1.498, 3.548, -14.128], [2.514, 5.769, -12.914], [-0.986, 3.126, -12.917], [-1.532, 7.477, -12.921], [-4.723, 4.546, -12.532], [3.104, 5.494, -10.505], [-1.59, 8.11, -10.508], [-1.508, 2.737, -10.508], [-4.72, 2.797, -10.467], [-3.207, 5.406, -10.47], [-1.571, 0.907, -9.996], [-3.101, 3.606, -9.906], [3.148, 3.681, -9.904], [-6.333, 3.604, -9.905], [1.553, 6.425, -9.902], [0.075, 3.613, -9.905], [-1.621, 6.299, -9.908], [1.643, 2.687, -10.468], [0.003, 5.446, -10.078], [-1.571, 0.907, -7.959], [-3.129, 3.627, -7.908], [1.602, 6.391, -7.875], [-6.3, 3.618, -7.908], [3.142, 3.645, -7.908], [-1.617, 6.359, -7.877], [0.02, 3.588, -7.876], [1.592, 2.708, -7.277], [0.001, 5.446, -7.347], [3.158, 5.458, -7.289], [-3.164, 5.438, -7.277], [-4.714, 2.745, -7.276], [-1.566, 2.708, -7.29], [-0.014, 0.0, -7.29], [-4.718, 2.73, -5.36], [-3.149, 5.444, -5.36], [-1.572, 2.717, -5.367], [0.002, 5.447, -5.384], [-0.004, 0.002, -5.367], [1.58, 2.721, -5.36], [3.153, 5.45, -5.366], [-6.294, 3.63, -4.823], [3.147, 3.634, -4.823], [-3.142, 3.628, -4.824], [-1.57, 6.352, -4.838], [-1.572, 0.906, -4.82], [0.001, 3.633, -4.838], [1.571, 6.354, -4.839], [-6.291, 3.632, -2.846], [3.145, 3.632, -2.846], [-3.145, 3.632, -2.846], [-1.573, 6.356, -2.846], [-1.573, 0.908, -2.846], [0.0, 3.632, -2.846], [1.573, 6.356, -2.846], [-4.718, 2.724, -2.178], [-3.145, 5.448, -2.178], [-1.573, 2.724, -2.178], [0.0, 5.448, -2.178], [0.0, 0.0, -2.178], [1.573, 2.724, -2.178], [3.145, 5.448, -2.178], [-4.718, 2.724, -0.286], [-3.145, 5.448, -0.286], [-1.573, 2.724, -0.286], [0.0, 5.448, -0.286], [0.0, 0.0, -0.286], [1.573, 2.724, -0.286], [3.145, 5.448, -0.286], [-6.291, 3.632, 0.286], [3.145, 3.632, 0.286], [-3.145, 3.632, 0.286], [-1.573, 6.356, 0.286], [-1.573, 0.908, 0.286], [0.0, 3.632, 0.286], [1.573, 6.356, 0.286], [-6.291, 3.632, 2.252], [3.145, 3.632, 2.252], [-3.145, 3.632, 2.252], [-1.573, 6.356, 2.252], [-1.573, 0.908, 2.252], [0.0, 3.632, 2.252], [1.573, 6.356, 2.252], [-4.718, 2.724, 2.919], [-3.145, 5.448, 2.919], [-1.573, 2.724, 2.919], [0.0, 5.448, 2.919], [0.0, 0.0, 2.919], [1.573, 2.724, 2.919], [3.145, 5.448, 2.919], [-4.717, 2.726, 4.807], [-3.144, 5.448, 4.806], [-1.572, 2.724, 4.807], [0.0, 5.449, 4.806], [0.001, -0.0, 4.808], [1.576, 2.724, 4.806], [3.148, 5.448, 4.807], [-6.29, 3.632, 5.392], [3.147, 3.631, 5.395], [-3.145, 3.634, 5.394], [-1.573, 6.354, 5.396], [-1.572, 0.908, 5.393], [0.001, 3.632, 5.389], [1.573, 6.356, 5.389], [0.003, 3.631, 7.336], [1.576, 6.358, 7.336], [-6.293, 3.63, 7.344], [-3.145, 3.641, 7.347], [3.149, 3.632, 7.348], [-1.577, 6.354, 7.35], [-1.569, 0.908, 7.346], [-1.572, 2.73, 8.016], [3.143, 5.451, 8.02], [-1.571, 8.168, 8.026], [-4.717, 2.724, 8.02], [1.572, 2.725, 8.022], [0.005, 5.446, 8.024], [-3.148, 5.452, 8.046], [-1.597, 2.708, 9.894], [-0.012, 5.454, 9.894], [-4.719, 2.753, 9.897], [3.173, 5.441, 9.898], [1.594, 2.714, 9.9], [-1.568, 8.169, 9.915], [-3.148, 5.458, 9.944], [-1.566, 0.908, 10.468], [-0.007, 3.622, 10.475], [1.579, 6.362, 10.475], [-6.29, 3.634, 10.482], [-3.147, 3.631, 10.495], [-1.559, 6.347, 10.509], [3.13, 3.648, 10.507], [-0.01, 3.56, 12.41], [1.6, 6.432, 12.41], [-3.166, 3.541, 12.706], [-6.277, 3.658, 12.709], [-1.499, 0.967, 12.715], [-1.36, 6.25, 12.73], [2.953, 3.797, 12.742], [-5.496, 2.531, 15.799], [-1.566, 1.186, 15.878], [-2.364, 5.263, 15.803], [1.577, 3.897, 15.78], [-1.557, 7.531, 17.199], [2.369, 6.133, 17.205], [-4.75, 4.8, 17.176], [-0.776, 3.457, 17.213], [3.95, 4.43, 19.152], [0.014, 5.779, 19.168], [0.821, 1.702, 19.141], [-3.116, 3.054, 19.16], [1.587, 3.928, 20.742], [-2.346, 5.291, 20.744], [-1.555, 1.205, 20.736], [-5.489, 2.569, 20.745], [-1.557, 7.595, 22.36], [2.391, 6.256, 22.353], [-4.698, 4.879, 22.347], [-0.749, 3.518, 22.359], [3.985, 4.385, 24.277], [0.012, 5.724, 24.252], [0.755, 1.662, 24.279], [-3.13, 2.951, 24.279], [1.606, 3.924, 25.638], [-2.348, 5.262, 25.635], [-1.56, 1.192, 25.712], [-5.503, 2.574, 25.635]]}, "structure_relaxed_in_r2scan": {"lattice_angstrom": [[6.291, 5.448, 0.0], [-7.864, 2.724, 0.0], [4.71, 1.152, 42.21]], "species": ["Sn", "Sn", "Sn", "Sn", "As", "As", "As", "As", "Al", "Al", "Al", "Al", "Al", "N", "N", "N", "N", "N", "N", "N", "Al", "Al", "Ga", "Ga", "Ga", "Ga", "Ga", "Ga", "Ga", "N", "N", "N", "N", "N", "N", "N", "Al", "Al", "Al", "Al", "Al", "Al", "Al", "N", "N", "N", "N", "N", "N", "N", "Ga", "Ga", "Ga", "Ga", "Ga", "Ga", "Ga", "N", "N", "N", "N", "N", "N", "N", "Al", "Al", "Al", "Al", "Al", "Al", "Al", "N", "N", "N", "N", "N", "N", "N", "Ga", "Ga", "Ga", "Ga", "Ga", "Ga", "Ga", "N", "N", "N", "N", "N", "N", "N", "Al", "Al", "Al", "Al", "Al", "Al", "Al", "N", "N", "N", "N", "N", "N", "N", "Ga", "Ga", "Ga", "Ga", "Ga", "Ga", "Ga", "N", "N", "N", "N", "N", "N", "N", "Al", "Al", "Al", "Al", "Al", "Al", "Al", "N", "N", "N", "N", "N", "N", "N", "As", "As", "Sn", "Sn", "Sn", "Sn", "Sn", "Sn", "Sn", "Sn", "Sn", "As", "As", "As", "As", "Sn", "Sn", "Sn", "Sn", "As", "As", "As", "As", "Sn", "Sn", "Sn", "Sn", "As", "As", "As", "As", "Sn", "Sn", "Sn", "Sn"], "cartesian_positions_angstrom": [[-1.525, 0.926, -14.366], [-5.41, 2.25, -14.155], [-2.339, 5.086, -14.164], [1.527, 3.618, -14.138], [2.51, 5.833, -12.871], [-0.912, 3.154, -12.858], [-1.511, 7.414, -12.865], [-4.708, 4.556, -12.53], [3.098, 5.501, -10.504], [-1.593, 8.108, -10.505], [-1.502, 2.74, -10.504], [-4.723, 2.801, -10.522], [-3.214, 5.402, -10.513], [-1.573, 0.909, -9.96], [-3.104, 3.599, -9.9], [3.15, 3.685, -9.896], [-6.336, 3.611, -9.901], [1.522, 6.421, -9.905], [0.084, 3.634, -9.895], [-1.617, 6.286, -9.897], [1.646, 2.69, -10.513], [-0.01, 5.445, -10.366], [-1.574, 0.908, -7.968], [-3.134, 3.623, -7.935], [1.561, 6.382, -7.924], [-6.305, 3.624, -7.935], [3.144, 3.647, -7.932], [-1.596, 6.335, -7.92], [0.028, 3.624, -7.919], [1.587, 2.715, -7.27], [-0.002, 5.448, -7.28], [3.14, 5.467, -7.286], [-3.162, 5.438, -7.27], [-4.72, 2.739, -7.273], [-1.557, 2.717, -7.286], [-0.015, -0.012, -7.286], [-4.72, 2.727, -5.376], [-3.15, 5.445, -5.375], [-1.569, 2.72, -5.382], [-0.001, 5.448, -5.377], [-0.006, -0.002, -5.382], [1.576, 2.722, -5.374], [3.145, 5.454, -5.383], [-6.295, 3.63, -4.812], [3.145, 3.636, -4.812], [-3.143, 3.629, -4.812], [-1.575, 6.354, -4.814], [-1.574, 0.908, -4.813], [0.001, 3.632, -4.814], [1.571, 6.358, -4.814], [-6.291, 3.632, -2.846], [3.145, 3.632, -2.846], [-3.145, 3.632, -2.846], [-1.573, 6.356, -2.846], [-1.573, 0.908, -2.846], [0.0, 3.632, -2.846], [1.573, 6.356, -2.846], [-4.718, 2.724, -2.178], [-3.145, 5.448, -2.178], [-1.573, 2.724, -2.178], [0.0, 5.448, -2.178], [0.0, 0.0, -2.178], [1.573, 2.724, -2.178], [3.145, 5.448, -2.178], [-4.718, 2.724, -0.286], [-3.145, 5.448, -0.286], [-1.573, 2.724, -0.286], [0.0, 5.448, -0.286], [0.0, 0.0, -0.286], [1.573, 2.724, -0.286], [3.145, 5.448, -0.286], [-6.291, 3.632, 0.286], [3.145, 3.632, 0.286], [-3.145, 3.632, 0.286], [-1.573, 6.356, 0.286], [-1.573, 0.908, 0.286], [0.0, 3.632, 0.286], [1.573, 6.356, 0.286], [-6.291, 3.632, 2.252], [3.145, 3.632, 2.252], [-3.145, 3.632, 2.252], [-1.573, 6.356, 2.252], [-1.573, 0.908, 2.252], [0.0, 3.632, 2.252], [1.573, 6.356, 2.252], [-4.718, 2.724, 2.919], [-3.145, 5.448, 2.919], [-1.573, 2.724, 2.919], [0.0, 5.448, 2.919], [0.0, 0.0, 2.919], [1.573, 2.724, 2.919], [3.145, 5.448, 2.919], [-4.72, 2.728, 4.816], [-3.147, 5.451, 4.817], [-1.576, 2.726, 4.817], [-0.003, 5.45, 4.815], [-0.003, 0.003, 4.819], [1.573, 2.726, 4.817], [3.145, 5.451, 4.817], [-6.292, 3.634, 5.38], [3.145, 3.637, 5.383], [-3.147, 3.636, 5.384], [-1.575, 6.357, 5.383], [-1.576, 0.912, 5.387], [-0.002, 3.634, 5.378], [1.57, 6.359, 5.378], [-0.003, 3.633, 7.34], [1.571, 6.363, 7.341], [-6.296, 3.633, 7.348], [-3.147, 3.643, 7.354], [3.144, 3.643, 7.354], [-1.581, 6.359, 7.353], [-1.577, 0.917, 7.36], [-1.574, 2.738, 8.012], [3.134, 5.461, 8.011], [-1.577, 8.173, 7.996], [-4.719, 2.727, 8.002], [1.569, 2.729, 7.989], [0.002, 5.448, 7.998], [-3.153, 5.455, 8.015], [-1.598, 2.712, 9.915], [-0.02, 5.458, 9.883], [-4.728, 2.765, 9.899], [3.16, 5.453, 9.916], [1.595, 2.717, 9.883], [-1.576, 8.179, 9.904], [-3.154, 5.464, 9.93], [-1.572, 0.911, 10.452], [0.009, 3.628, 10.46], [1.55, 6.379, 10.475], [-6.3, 3.644, 10.437], [-3.153, 3.642, 10.481], [-1.563, 6.355, 10.456], [3.128, 3.652, 10.462], [0.161, 3.546, 12.416], [1.412, 6.514, 12.434], [-3.218, 3.654, 12.742], [-6.298, 3.644, 12.709], [-1.503, 0.879, 12.771], [-1.42, 6.237, 12.704], [2.944, 3.761, 12.741], [-5.428, 2.535, 15.862], [-1.465, 1.191, 15.964], [-2.286, 5.265, 15.923], [1.644, 3.883, 15.851], [-1.465, 7.533, 17.281], [2.435, 6.143, 17.22], [-4.68, 4.803, 17.258], [-0.689, 3.465, 17.283], [3.91, 4.36, 19.247], [0.004, 5.726, 19.253], [0.807, 1.627, 19.241], [-3.132, 3.001, 19.265], [1.592, 3.9, 20.831], [-2.336, 5.274, 20.787], [-1.551, 1.171, 20.822], [-5.471, 2.538, 20.82], [-1.596, 7.526, 22.391], [2.339, 6.165, 22.392], [-4.772, 4.807, 22.391], [-0.827, 3.452, 22.379], [4.028, 4.366, 24.38], [0.078, 5.729, 24.344], [0.832, 1.651, 24.371], [-3.075, 2.98, 24.381], [1.632, 3.916, 25.686], [-2.302, 5.25, 25.693], [-1.54, 1.176, 25.74], [-5.476, 2.556, 25.688]]}}], "run_times": ["structure search with the learned potential PET-MAD, 2 runs (169 atoms): 1,006 to 1,399 s each on 16 vCPUs (AMD EPYC).", "r²SCAN relaxation in our DFT code, 2 runs (169 atoms): 334 to 461 s each on 16 vCPUs (Intel Xeon).", "r²SCAN single point in our DFT code (169 atoms): 1,214 s on 16 vCPUs (Intel Xeon).", "r²SCAN single point in our DFT code (169 atoms): 262 s on 16 vCPUs (Intel Xeon)."]}